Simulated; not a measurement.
{"formula": "Cs2KPbF8", "space_group": "P2/m", "property": "band gap", "method": {"name": "HSE06, without phonons or spin–orbit coupling, but for the values that name the coupling", "program": "dft", "known_error": "We have no test on such magnets, and in our tests on 44 magnetic insulators of 3d metals HSE06 missed the measured gap by 0.7 eV on average."}, "notes": ["That is with the moments along c, and is only an estimate, since a magnet's band edges may be other states in the two methods.", "The remaining notes are on the crystal's structure and ground state.", "r²SCAN can choose the wrong magnetic order, or give one to a crystal that really has none."], "caution": "The crystal's structure or ground state is in some doubt; see the notes after the results.", "values": {"band_gap_eV": 4.11, "gap_type": "direct", "valence_top_at": "Γ", "conduction_bottom_at": "Γ", "least_direct_gap_eV": 4.11, "band_gap_with_spin_orbit_eV": 4.1, "sizes_of_the_largest_moments_within_atomic_spheres_μB": {"F": 0.48}}, "structure": {"cell": {"a": 5.024, "b": 8.223, "c": 6.265, "beta": 96.5}, "sites": [["Cs", "2i", 0, 0.2537, 0], ["K", "1g", 0.5, 0, 0.5], ["Pb", "1h", 0.5, 0.5, 0.5], ["F", "2m", 0.013, 0, 0.6576], ["F", "2n", 0.1261, 0.5, 0.3244], ["F", "4o", 0.4253, 0.3102, 0.709]], "relaxed_in": "r²SCAN", "starting_structure": "a calculated one from the Alexandria database"}, "ground_state": {"method": "r²SCAN", "program": "dft", "energy_above_hull_meV_per_atom": 66, "band_gap_eV": 2.25, "band_gap_with_spin_orbit_eV": 2.24, "magnetic_order": "ferromagnetic", "kind_of_order_is_decided_in_this_method": false}, "notes_on_the_results": {"notes": ["Both edges belong to the minority spin.", "The gap with spin–orbit coupling is HSE06's, less the 0.01 eV that the coupling takes from the gap in r²SCAN on this structure.", "The remaining notes are on the crystal's structure and ground state.", "The magnetic order is undecided, since the lowest states are too close to rank with confidence.", "The gap depends on the order: in r²SCAN and on the same k-points, another state, with opposed spins and no net moment, has a gap that is 0.06 eV wider."]}, "run_times": {"this_property": ["HSE06 single point with band energies (12 atoms, 36 k-points, bands at 8 k-points, spin-polarised): 42 s on 16 vCPUs (Intel Xeon)."]}}